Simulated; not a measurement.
{"formula": "CaCu6In6", "space_group": "Immm", "property": "optical response and colour of a metal", "method": {"name": "r²SCAN", "program": "dft", "known_error": "In our tests on 21 metals, its reflectance near 633 nm missed the measured one by 4 percentage points in the median, but by 19 to 28 in copper, TiN and AuAl₂, and in an earlier test by 38 in VN."}, "notes": ["The spectrum is that of independent particles, without local fields or spin–orbit coupling. The free electrons' damping isn't calculated, but taken as 0.1 eV. The transitions between bands are smeared by 0.1 eV, and their lifetimes, which would smooth peaks and dips, are left out.", "A reflectance is a flat surface's at normal incidence, and the colour is that of its mirror reflection in daylight. They and ε are means over polarisations. The film is free-standing and has that mean ε, and the sunlight is AM1.5G. The sphere is far smaller than the wavelength, and a value for a range is a mean over photon energy.", "r²SCAN puts the filled d bands of Cu too high, so any transitions from them begin too low, in a true metal by some tenths of an eV.", "The lowest plasmon is taken as the first energy at which ε₁ rises through zero with an ε₂ under 2, or under 5 if that zero is sharp. The strongest peak of energy loss can lie far higher. Over 8 eV ε₁ often grazes zero, so the plasmon can be many eV wide, and another zero could have counted. Its energy hasn't been tested against measurement."], "structure": {"cell": {"a": 5.391, "b": 9.16, "c": 9.232}, "sites": [["Ca", "2a", 0, 0, 0], ["Cu", "4h", 0, 0.2619, 0.5], ["Cu", "8k", 0.25, 0.25, 0.25], ["In", "4g", 0, 0.3372, 0], ["In", "4i", 0, 0, 0.3419], ["In", "4j", 0.5, 0, 0.1824]], "relaxed_in": "r²SCAN", "starting_structure": "a calculated one from the Materials Project"}, "values": {"unscreened_plasma_energy_of_free_electrons_eV": 5.45, "least_unscreened_plasma_energy_over_polarisations_eV": 4.99, "polarisation_of_plasmon_and_onset": "along a", "lowest_plasmon_eV": 12.11, "interband_onset_eV": null, "reflectance_percent": {"450 nm": 66, "550 nm": 68, "633 nm": 68, "650 nm": 67}, "permittivity_at_633_nm": {"ε1": -12, "ε2": 28}, "interband_ε2": {"0.5 eV": 83, "0.75 eV": 62, "1 eV": 49, "1.25 eV": 33, "1.5 eV": 31, "2 eV": 27, "3 eV": 12, "5 eV": 5.0}, "plasmonic_quality_−ε1/ε2_at_633_nm": 0.43, "colour_CIELAB": {"L*": 86, "a*": -1, "b*": 1, "C*": 2}, "sunlight_absorbed_by_an_opaque_piece_percent": 29, "daylight_through_a_10_nm_film_percent": 17, "width_of_hyperbolic_range_eV": 0.0, "absorption_of_a_small_sphere_in_water_um2_per_um3": {"400 to 700 nm": 13, "700 to 1350 nm": 3.6}, "mean_interband_ε2_from_800_to_2500_nm": 49}, "ground_state": {"method": "r²SCAN", "program": "dft", "energy_above_hull_meV_per_atom": 15, "magnetic_order": "none"}, "notes_on_the_results": {"notes": ["The free electrons' plasma energy is 5.45 eV (6.2 along a, 5.1 along b and 5.0 along c). The plasmon is given for light polarised along a, where the crystal conducts best. With the transitions between bands, the lowest plasmon lies at 12.11 eV, where that polarisation's ε₁ rises through zero and ε₂, with the free electrons' part, is 0.64.", "For light polarised along a, the ε₂ of the transitions between bands is already over 1 at 0.3 eV, the lowest energy that is looked at, so no onset is given. A clear window, in which it stays under 1 just above the plasmon, is looked for only where the plasmon lies under 5 eV.", "The absorption of a small sphere of it in water has no strong, clear peak between 0.5 and 5 eV, but rises to 100 μm² per μm³ by 5 eV. The sphere's plasmon needs ε₁ near −3.5 and a small ε₂."]}, "run_times": {"this_property": ["r²SCAN single point with independent-particle optics (13 atoms, 256 k-points, 128-point k-mesh for the optics, 177 bands, k·p interpolation between the k-points): 3.0 min on 4 vCPUs (AMD EPYC)."]}}